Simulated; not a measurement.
{"formula": "Fr3EuF6", "space_group": "R-3m", "property": "refractive index and optical absorption", "method": {"name": "r²SCAN by independent particles, moved to HSE06's gap, without excitons, local fields, phonons or spin–orbit coupling", "program": "dft", "known_error": "We have no test on magnets, and in our tests on 54 other crystals with direct gaps over 1.2 eV, it missed the refractive index measured below the gap by 3% on average."}, "notes": ["Spin–orbit coupling, which is left out, splits a partly filled f shell, and may change the gap and this spectrum markedly.", "The onsets share the error of HSE06's gap. We have no test on trivalent europium, whose empty 4f level may set the gap, and in our tests on three chalcogenides of divalent europium, whose gaps start from 4f levels, HSE06 was 1 to 1.5 eV narrower than the measured gap.", "Coordinates of k are in the reciprocal axes of the conventional cell.", "The remaining notes are on the crystal's structure and ground state.", "Nearly all the compounds of Fr from which the hull is built are copies of like elements' compounds, so a missing competing phase is likelier than usual.", "r²SCAN puts Eu's filled 4f levels too high, which narrows the gap of a compound of divalent Eu or closes it, and its volume can be 5% too small. It also binds trivalent Eu too weakly, by about 0.6 eV for each Eu atom beyond its usual error, in our test against measurement.", "Beside the open 4f shell of trivalent Ce, Eu or Yb, the gap in r²SCAN usually opens at the 4f levels, and was 4 to 8 times too narrow in our tests on five oxides.", "With spin–orbit coupling a gap in r²SCAN is usually too narrow, so it needn't be nearer the real one than the gap without.", "r²SCAN can choose the wrong magnetic order, or give one to a crystal that really has none."], "caution": "Some of these results are doubtful; see the notes after them.", "structure": {"cell": {"a": 6.838, "c": 20.18}, "sites": [["Fr", "3a", 0, 0, 0], ["Fr", "6c", 0, 0, 0.2207], ["Eu", "3b", 0, 0, 0.5], ["F", "18h", 0.1588, 0.8412, 0.5594]], "relaxed_in": "r²SCAN", "starting_structure": "a guess, made by putting other elements into another crystal's structure, with its cell estimated from like compounds, by learned potentials and a fit to DFT's volumes"}, "values": {"refractive_index_at_long_wavelengths": 1.44, "electronic_permittivity": 2.06, "refractive_index_at_589_nm": 1.44, "birefringence_at_long_wavelengths": 0.005, "birefringence_at_589_nm": 0.005, "abbe_number": 110, "onset_of_direct_absorption_at_1_per_μm_eV": 5.11, "onset_above_band_gap_eV": 0.02, "onset_of_direct_absorption_at_10_per_μm_eV": 7.14, "direct_absorption_at_589_nm_per_μm": 0, "efficiency_of_an_ideal_solar_cell_0.5_μm_thick_by_direct_absorption_percent": 0.0}, "ground_state": {"method": "r²SCAN", "program": "dft", "energy_above_hull_meV_per_atom": 0, "magnetic_order": "ferromagnetic", "kind_of_order_is_decided_in_this_method": false}, "notes_on_the_results": {"notes": ["Every transition is moved up by 4.10 eV, which makes the least direct gap 5.11 eV, as in HSE06. The band gap in HSE06 is 5.08 eV, and without phonons nothing is absorbed between the two.", "The transition across r²SCAN's least direct gap, at a point near k = (0.18, 0.2, 1.49), is forbidden or nearly so: its Kane energy 2|p|²/m is under 0.01 eV. No transition at that point up to 3.0 eV higher has a mean Kane energy of 1 eV.", "Up to 12 eV, the mean ε₂, smoothed by 0.1 eV, has peaks of 0.21 at 7.2 eV and 0.26 at 8.3 eV.", "The shift exceeds the gap that it corrects, so the strength of the absorption near the edge is uncertain. Where that absorption is strong, the index is uncertain too, even at long wavelengths. In a magnet one shift for all transitions is crude, and those within an ion's own shell, which colour many such crystals, are missing. r²SCAN misplaces the f levels of Eu, so the transitions from or to them are unreliable.", "The remaining notes are on the crystal's structure and ground state.", "The crystal's relaxation began in space group Fm-3m with 10 atoms in the primitive cell, and didn't keep that symmetry.", "Its Eu has a moment of about 6 μB, which marks it as trivalent, or nearly so. The real trivalent ion has no moment in its ground state, since its orbital moment, which is left out here, cancels its spin. r²SCAN also puts its one empty majority-spin 4f level at or just above the Fermi level, which closes any real gap or makes it far too narrow.", "The magnetic order is undecided, since the lowest states are too close to rank with confidence."]}, "run_times": {"this_property": ["HSE06 single point with band energies (10 atoms, 25 k-points, bands at 4 k-points, spin-polarised): 52 s on 16 vCPUs (Intel Xeon).", "r²SCAN single point with independent-particle optics, 2 runs (10 atoms, 200 k-points, spin-polarised): 2.9 min (1 k-point for the optics, 28 empty bands) and 37 min (62 empty bands, k·p interpolation between the k-points) on 4 vCPUs (Intel Xeon).", "Together these used 2.9 vCPU-hours."]}}